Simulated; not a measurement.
{"formula": "ZrMoO5", "space_group": "C2/c", "property": "surface energy and band edges", "of": {"face": "(1 1 0)", "termination": "half a plane of O, with Mo at 1.75 Å, half a plane of O at 2.18 Å and O at 2.37 Å beneath it as cut"}, "method": {"name": "r²SCAN on a slab", "program": "dft"}, "notes": ["The cut isn't flat, but goes round some atoms.", "The cut breaks 4.7 Zr–O (2.16 Å) bonds per nm², for the two new faces together.", "The slab is bare and stoichiometric. A learned potential (PET-OMat) chose its cut and starting positions, from which r²SCAN relaxed it, with its middle held.", "The remaining notes are on the crystal's structure and ground state.", "The gap in r²SCAN is typically 20 to 30% too narrow, by our tests."], "caution": "Some of these results are doubtful; see the notes after them.", "structure": {"cell": {"a": 8.261, "b": 8.178, "c": 7.812, "beta": 119.01}, "sites": [["Zr", "4a", 0, 0, 0], ["Mo", "4e", 0, 0.385, 0.25], ["O", "4e", 0, 0.9515, 0.25], ["O", "8f", -0.0128, 0.2568, 0.062], ["O", "8f", 0.2016, 0.5059, 0.3435]], "relaxed_in": "r²SCAN", "starting_structure": "a calculated one from the Alexandria database", "slab": {"atoms": 42, "thickness_A": 16.2, "surface_cell": {"a": 5.81, "b": 7.81, "gamma": 110.2}}}, "values": {"surface_energy_J_per_m2": null, "ionisation_energy_eV": null, "electron_affinity_eV": null}, "ground_state": {"method": "r²SCAN", "program": "dft", "energy_above_hull_meV_per_atom": 88, "magnetic_order": "none"}, "notes_on_the_results": {"notes": ["More than 3.5 Å below the face, neighbouring atoms move 0.5 Å against each other as the slab relaxes, so it may no longer be a piece of this crystal. So its figures are unreliable, and none is given as a value."], "on_the_method": {"known_error": "None applies, since it gives no value."}}, "run_times": {"this_property": ["The learned potential PET-OMat, first guess at the structure, which DFT may not use (14 atoms): 10 s on 4 vCPUs (Intel Xeon).", "The learned potential PET-OMat, screening and relaxations of candidate slabs, 3 runs (at most 128 atoms): from 98 s (1 face) to 15 min (14 faces) on 16 vCPUs (AMD EPYC), summing to 20 min.", "r²SCAN relaxation in a fixed cell, 2 runs (cell with vacuum): 48 s (28 atoms, 9 k-points, 5 steps) and 66 s (56 atoms, 6 k-points, 8 steps) on 4 vCPUs.", "r²SCAN single point, 4 runs: from 8 s (14 atoms, 63 k-points) to 87 s (28 atoms, 12 k-points, cell with vacuum) on 4 vCPUs, summing to 2.3 min.", "r²SCAN relaxation in a fixed cell, 4 runs (cell with vacuum): from 19 s (42 atoms, 9 k-points, 8 steps) to 90 s (84 atoms, 6 k-points, 11 steps) on 16 vCPUs, summing to 4.0 min.", "r²SCAN single point, 7 runs: from 9 s (28 atoms, 32 k-points) to 70 s (84 atoms, 8 k-points, cell with vacuum) on 16 vCPUs, summing to 3.5 min.", "r²SCAN single point with band energies, 3 runs (cell with vacuum): from 26 s (42 atoms, 12 k-points, bands at 29 k-points) to 99 s (84 atoms, 8 k-points, bands at 22 k-points) on 16 vCPUs, summing to 2.9 min.", "r²SCAN single point with band energies, 2 runs (14 atoms, bands at 1 k-point): 6 s (45 k-points) and 6 s (32 k-points) on 4 vCPUs (Intel Xeon).", "HSE06 single point with band energies (14 atoms, 45 k-points, bands at 3 k-points): 24 s on 16 vCPUs (AMD EPYC).", "HSE06 single point, 2 runs (56 atoms, cell with vacuum): 88 s (4 k-points) and 3.4 min (6 k-points) on 16 vCPUs (Intel Xeon).", "Together these used 9.7 vCPU-hours.", "These runs were for 3 cuts of its faces together."]}}